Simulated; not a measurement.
{"formula": "CsRb3Ag2Bi2", "space_group": "Pm", "property": "refractive index and optical absorption", "method": {"name": "r²SCAN+rVV10 by independent particles, moved to HSE06's gap, without excitons, local fields, phonons or spin–orbit coupling", "program": "dft", "known_error": "In our tests on 54 crystals with direct gaps over 1.2 eV, it missed the refractive index measured below the gap by 3% on average, while Abbe numbers were about a quarter too high, and absorption near the edge was often only half the measured."}, "notes": ["If p, d or f levels of Bi form a band edge, spin–orbit coupling mixes them, which can brighten a weak or forbidden transition, though not one that parity forbids, and can shrink the spread between polarisations.", "The onsets share the error of HSE06's gap. In our tests on 56 compounds of Tl, Pb or Bi, HSE06 without spin–orbit coupling missed the measured gap by 0.5 eV on average, and was usually too wide.", "The remaining notes are on the crystal's structure and ground state.", "The gap in r²SCAN+rVV10 is typically 20 to 30% too narrow, by our tests.", "With spin–orbit coupling a gap in r²SCAN+rVV10 is usually too narrow, so it needn't be nearer the real one than the gap without."], "caution": "Some of these results are doubtful; see the notes after them.", "values": {"refractive_index_at_long_wavelengths": 2.75, "electronic_permittivity": 7.56, "refractive_index_at_589_nm": 3.94, "refractive_index_at_589_nm_by_polarisation": {"at 33° from a": 3.27, "along b": 4.06, "at 48° from c": 4.4}, "birefringence_at_long_wavelengths": 0.489, "birefringence_at_589_nm": 1.136, "abbe_number": null, "onset_of_direct_absorption_at_1_per_μm_eV": 1.82, "onset_above_band_gap_eV": 0.5, "onset_of_direct_absorption_at_10_per_μm_eV": 2.17, "direct_absorption_at_589_nm_per_μm": 7.3, "efficiency_of_an_ideal_solar_cell_0.5_μm_thick_by_direct_absorption_percent": 18.7}, "structure": {"cell": {"a": 6.792, "b": 6.621, "c": 7.305, "beta": 105.73}, "sites": [["Cs", "1a", 0, 0, 0], ["Rb", "1a", 0.3535, 0, 0.6723], ["Rb", "1b", 0.0645, 0.5, 0.3381], ["Rb", "1b", 0.7165, 0.5, 0.6692], ["Ag", "2c", 0.5384, 0.2504, 0.1713], ["Bi", "1a", 0.7851, 0, 0.442], ["Bi", "1b", 0.2859, 0.5, 0.9043]], "relaxed_in": "r²SCAN+rVV10", "starting_structure": "a calculated one from the Open Quantum Materials Database"}, "ground_state": {"method": "r²SCAN+rVV10", "program": "dft", "energy_above_hull_meV_per_atom": 4, "magnetic_order": "none"}, "notes_on_the_results": {"notes": ["Every transition is moved up by 0.22 eV, which makes the least direct gap 1.36 eV, as in HSE06. The band gap in HSE06 is 1.32 eV, and without phonons nothing is absorbed between the two.", "The transition across r²SCAN+rVV10's least direct gap, at Γ, is weak: its Kane energy 2|p|²/m is 0.02 eV, as a mean over polarisations. The first transition at that point whose mean Kane energy is 1 eV or more lies 0.46 eV higher.", "Direct absorption that is under 1 per μm, but can still matter in a thick piece, begins at the least direct gap of 1.36 eV.", "Some polarisation reaches 1 per μm at 1.78 eV, and at 1.87 eV all of them do, a spread of 0.08 eV. The first polarisation lies at 23° from a and the last along b, 90° apart.", "Up to 8 eV, the mean ε₂, smoothed by 0.1 eV, has peaks of 16 at 2.7 eV and 6.9 at 4.3 eV.", "Light of 589 nm lies above the direct gap, so the index there is the real part of a complex one, which we haven't tested and which can change fast with the wavelength. The mean index rises by 0.3745 from 656 to 486 nm, for an Abbe number of 7.9, which doesn't count, since the crystal absorbs at or near those wavelengths.", "Sunlight (AM1.5G) offers 35.5 mA/cm² above the band gap of 1.32 eV, of which a film 500 nm thick on a mirror, with no reflection at its front, absorbs 20.2. With only the radiative loss of a perfect absorber with that gap, a film's efficiency would be 18.7%.", "Spin–orbit coupling, which is left out, narrows the least direct gap by 0.11 eV, and may move the onsets by as much. A solar cell's efficiency could be far from this one."]}, "run_times": {"this_property": ["HSE06 single point with band energies (8 atoms, 40 k-points, bands at 5 k-points): 19 s on 16 vCPUs (AMD EPYC).", "r²SCAN+rVV10 single point with independent-particle optics (8 atoms, 60 k-points, 30-point k-mesh for the optics, 106 bands, k·p interpolation between the k-points): 1.8 min on 4 vCPUs (Intel Xeon).", "r²SCAN+rVV10 single point with independent-particle optics (8 atoms, 60 k-points, 1 k-point for the optics, 15 empty bands): 84 s on 4 vCPUs (Intel Xeon).", "Together these used 18 vCPU-minutes."]}}